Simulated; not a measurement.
{"formula": "Y2Ni3RhGa4", "space_group": "P-4m2", "property": "electric field gradients and quadrupole couplings", "method": {"name": "r²SCAN", "program": "our DFT code", "known_error": "In our tests on 74 crystals, 83 quadrupole couplings of various elements lay typically 10% from the measured ones, and within 25% four times in five, though small ones can be far off."}, "notes": ["The gradients are for atoms at rest. Vzz is the tensor's principal value of largest size. A coupling is the size of eQVzz/h, for the isotope's tabulated quadrupole moment Q (Stone, IAEA, INDC(NDS)-0833, 2021). A site's number counts its element's sites in the structure's order."], "caution": "Some of these results are doubtful; see the notes after them.", "values": {"sites": {"Y": {"Vzz_1e21_V_per_m2": 2.06, "asymmetry": 0.24}, "Ni1": {"Vzz_1e21_V_per_m2": 0.78, "asymmetry": 0.0, "isotope": "61Ni", "quadrupole_coupling_size_MHz": 3.04, "highest_NQR_line_MHz": 1.52}, "Ni2": {"Vzz_1e21_V_per_m2": 0.23, "asymmetry": 0.68, "isotope": "61Ni", "quadrupole_coupling_size_MHz": 0.884, "highest_NQR_line_MHz": 0.475}, "Rh": {"Vzz_1e21_V_per_m2": 2.53, "asymmetry": 0.0}, "Ga1": {"Vzz_1e21_V_per_m2": -3.0, "asymmetry": 0.0, "Vzz_axis": "along c", "isotope": "69Ga", "quadrupole_coupling_size_MHz": 12.4, "highest_NQR_line_MHz": 6.2}, "Ga2": {"Vzz_1e21_V_per_m2": -2.69, "asymmetry": 0.0, "Vzz_axis": "along c", "isotope": "69Ga", "quadrupole_coupling_size_MHz": 11.1, "highest_NQR_line_MHz": 5.56}, "Ga3": {"Vzz_1e21_V_per_m2": 3.17, "asymmetry": 0.96, "Vzz_axis": "at right angles to c", "isotope": "69Ga", "quadrupole_coupling_size_MHz": 13.1, "highest_NQR_line_MHz": 7.51}}}, "structure": {"cell": {"a": 4.068, "c": 9.869}, "sites": [["Y", "2g", 0, 0.5, 0.2527], ["Ni", "1a", 0, 0, 0], ["Ni", "2g", 0, 0.5, 0.6292], ["Rh", "1b", 0.5, 0.5, 0], ["Ga", "1c", 0.5, 0.5, 0.5], ["Ga", "1d", 0, 0, 0.5], ["Ga", "2g", 0, 0.5, 0.8654]], "relaxed_in": "r²SCAN", "starting_structure": "a calculated one from the Alexandria database"}, "ground_state": {"method": "r²SCAN", "program": "our DFT code", "energy_above_hull_meV_per_atom": 14, "magnetic_order": "none"}, "notes_on_the_results": {"notes": ["By Löwdin's projections, Ga1's p orbital along the axis of Vzz holds 0.91 electrons, and the two across it 0.77 each on average; Ga2's p orbital along the axis of Vzz holds 0.91 electrons, and the two across it 0.77 each on average; Ga3's p orbital along the axis of Vzz holds 0.86 electrons, and the two across it 0.84 each on average. These counts move charge from anions to cations, so they compare only between sites with like neighbours, and to about 0.03 electron. In our tests an imbalance of under 0.2 electron followed the gradient poorly.", "The gradient at Ni1 and Ni2 is less sure than the known error says. In our repeats of gradients over 0.3 × 10²¹ V/m² that passed our other checks, our DFT code's and VASP's sizes differed by over a quarter at 17 of 48 sites of Ni and 12 of 44 of Ir, against 4% of all others.", "At Y, Ni1, Ni2 and Rh, a coarser mesh of k-points may change the gradient by up to a quarter, or by 0.04 × 10²¹ V/m² where it is small.", "Where the asymmetry is near 1, Vzz's sign and axis say little."]}, "run_times": {"this_property": ["Our DFT code, r²SCAN single point with electric field gradients (10 atoms, 2,352 k-points): 31 s on 16 vCPUs (AMD EPYC).", "Our DFT code, r²SCAN single point with electric field gradients (10 atoms, 1,152 k-points): 86 s on 4 vCPUs (AMD EPYC).", "Our DFT code, r²SCAN single point (10 atoms, 576 k-points): 53 s on 4 vCPUs (AMD EPYC).", "Together these used 18 vCPU-minutes."]}}